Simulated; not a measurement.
{"formula": "BiSc6Se3", "space_group": "P2_1/m", "property": "electric field gradients and quadrupole couplings", "method": {"name": "r²SCAN", "program": "dft", "known_error": "In our tests on 74 crystals, 83 quadrupole couplings of various elements lay typically 10% from the measured ones, and within 25% four times in five, though small ones can be far off."}, "notes": ["The gradients are for atoms at rest. Vzz is the tensor's principal value of largest size. A coupling is the size of eQVzz/h, for the isotope's tabulated quadrupole moment Q (Stone, IAEA, INDC(NDS)-0833, 2021, and for Bi arXiv:2503.19488). A site's number counts its element's sites in the structure's order. The gradients are calculated with harder PAW data than usual, which can change the gradients at elements other than Bi by about a tenth.", "Spin–orbit coupling is left out, which can move the gradients at and beside Bi. In our tests it moved some heavy elements' by next to nothing, and Bi's in Bi₂Se₃ by over half."], "caution": "Some of these results are doubtful; see the notes after them.", "values": {"sites": {"Bi": {"Vzz_1e21_V_per_m2": -23.6, "asymmetry": 0.36, "Vzz_axis": "along b", "isotope": "209Bi", "quadrupole_coupling_size_MHz": 241, "highest_NQR_line_MHz": 39.7}, "Sc1": {"Vzz_1e21_V_per_m2": 0.86, "asymmetry": 0.07, "isotope": "45Sc", "quadrupole_coupling_size_MHz": 4.55, "highest_NQR_line_MHz": 0.975}, "Sc2": {"Vzz_1e21_V_per_m2": -1.82, "asymmetry": 0.88, "isotope": "45Sc", "quadrupole_coupling_size_MHz": 9.68, "highest_NQR_line_MHz": 1.9}, "Sc3": {"Vzz_1e21_V_per_m2": 2.27, "asymmetry": 0.94, "isotope": "45Sc", "quadrupole_coupling_size_MHz": 12.1, "highest_NQR_line_MHz": 2.34}, "Sc4": {"Vzz_1e21_V_per_m2": -1.98, "asymmetry": 0.07, "isotope": "45Sc", "quadrupole_coupling_size_MHz": 10.5, "highest_NQR_line_MHz": 2.25}, "Sc5": {"Vzz_1e21_V_per_m2": 2.9, "asymmetry": 0.6, "isotope": "45Sc", "quadrupole_coupling_size_MHz": 15.4, "highest_NQR_line_MHz": 3.18}, "Sc6": {"Vzz_1e21_V_per_m2": -1.05, "asymmetry": 0.04, "isotope": "45Sc", "quadrupole_coupling_size_MHz": 5.58, "highest_NQR_line_MHz": 1.19}, "Se1": {"Vzz_1e21_V_per_m2": 1.66, "asymmetry": 0.8}, "Se2": {"Vzz_1e21_V_per_m2": 2.63, "asymmetry": 0.06}, "Se3": {"Vzz_1e21_V_per_m2": 1.76, "asymmetry": 0.69}}}, "structure": {"cell": {"a": 11.317, "b": 3.875, "c": 11.498, "beta": 115.76}, "sites": [["Bi", "2e", 0.0794, 0.25, 0.2261], ["Sc", "2e", 0.1002, 0.25, 0.9656], ["Sc", "2e", 0.363, 0.25, 0.5107], ["Sc", "2e", 0.4467, 0.25, 0.0857], ["Sc", "2e", 0.7121, 0.25, 0.7466], ["Sc", "2e", 0.7916, 0.25, 0.2269], ["Sc", "2e", 0.9314, 0.25, 0.5833], ["Se", "2e", 0.1754, 0.25, 0.5965], ["Se", "2e", 0.4741, 0.25, 0.3377], ["Se", "2e", 0.7248, 0.25, 0.977]], "relaxed_in": "r²SCAN", "starting_structure": "a calculated one from the Alexandria database"}, "ground_state": {"method": "r²SCAN", "program": "dft", "energy_above_hull_meV_per_atom": 100, "magnetic_order": "none"}, "notes_on_the_results": {"notes": ["By Löwdin's projections, Bi's p orbital along the axis of Vzz holds 1.34 electrons, and the two across it 1.33 each on average. These counts move charge from anions to cations, so they compare only between sites with like neighbours, and to about 0.03 electron. In our tests an imbalance of under 0.2 electron followed the gradient poorly.", "At Sc1, Sc2, Sc3, Sc4, Sc5, Sc6, Se1, Se2 and Se3, a coarser mesh of k-points may change the gradient by up to a quarter, or by 0.04 × 10²¹ V/m² where it is small.", "Where the asymmetry is near 1, Vzz's sign and axis say little."]}, "run_times": {"this_property": ["r²SCAN single point with electric field gradients, 2 runs (20 atoms, 800 eV cutoff): 76 s (210 k-points) and 3.8 min (432 k-points) on 16 vCPUs (AMD EPYC).", "r²SCAN single point (20 atoms, 210 k-points): 41 s on 16 vCPUs (AMD EPYC).", "Together these used 92 vCPU-minutes."]}}